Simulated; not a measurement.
{"formula": "GdTbZn2As2O2", "space_group": "P4mm", "property": "relaxed structure and formation energy", "method": {"name": "r²SCAN", "program": "our DFT code", "known_error": "On compounds of trivalent lanthanides with 4f in the core in our tests, it missed measured volumes by 1.5% and five formation enthalpies by 0.1 eV per atom on average. Its competing phases and elements may have used any of our builds. Put on one zero, their energies agreed within 0.13 meV per atom in nine of ten, but about one magnetic run in fifty ended in another state."}, "notes": ["A learned potential took the relaxation's first steps, and DFT finished it. No distortion of lower symmetry was looked for, except any that an order of spins or orbitals brings, so the crystal may be unstable against one.", "The hull is built from a list of measured and predicted phases of these elements, in the same method. Most of those were relaxed by a learned potential and then loosely by DFT, which in a few left the potential's cell as it was.", "A label such as As1 counts that element's sites, in the structure's order.", "Our list of phases has no other structure of this formula, so none was compared.", "Tb is calculated as trivalent, with its 4f electrons held in the core, so their moment and levels are left out. Its PAW file is pslibrary's, regenerated with an added f projector that was set by agreement with VASP.", "Holding 4f in the core leaves false steps in formation energy from one lanthanide to the next. In our tests against measurement, and relative to La₂O₃, the sesquioxides in plain r²SCAN are bound too weakly by 0.4 eV for each Pr, 0.25 for Nd and 0.1 for Sm, and too strongly by up to 0.1 for Tb to Er and 0.2 for Tm. Gd's and Lu's, with 4f in the valence, are 0.15 and 0.2 too weak on that scale. The steps are smaller in alloys. The energy above the hull mostly cancels these steps. A frozen 4f shell overstates the lanthanides' contraction. In our r²SCAN tests against measured cells, insulators' volumes were typically 2% too large with Pr or Nd and 1 to 2% too small with Dy to Tm, against 0.5% too large with Y, La or Lu. Tb's filled 4f level can really lie above the anions' bands, and narrow the gap greatly. Tb₂O₃'s measured optical gap is 3.8 eV (quoted by Gillen et al., arXiv:1208.0503), while in our test HSE06 gave 5.1 with Tb's 4f shell frozen.", "Its gap is called direct or indirect in the zone of the magnetic cell, which is twice as large as the crystal's primitive cell and folds its bands.", "The gap in r²SCAN is typically 20 to 30% too narrow, by our tests.", "r²SCAN can choose the wrong magnetic order, or give one to a crystal that really has none."], "structure": {"cell": {"a": 3.955, "c": 8.902}, "sites": [["Gd", "1a", 0, 0, 0], ["Tb", "1b", 0.5, 0.5, 0.2497], ["Zn", "2c", 0.5, 0, 0.6255], ["As", "1a", 0, 0, 0.4466], ["As", "1b", 0.5, 0.5, 0.8045], ["O", "2c", 0.5, 0, 0.1274]], "relaxed_in": "r²SCAN", "before_relaxation": {"source": "a calculated one from the Open Quantum Materials Database", "space_group": "P4mm", "cell": {"a": 3.969, "c": 8.917}, "sites": [["Gd", "1a", 0, 0, 0], ["Tb", "1b", 0.5, 0.5, 0.2492], ["Zn", "2c", 0.5, 0, 0.625], ["As", "1a", 0, 0, 0.4431], ["As", "1b", 0.5, 0.5, 0.8076], ["O", "2c", 0.5, 0, 0.126]]}}, "values": {"formation_energy_eV_per_atom": -2.029, "energy_above_hull_meV_per_atom": 0, "band_gap_eV": 1.47, "gap_is_direct": true, "least_direct_gap_eV": 1.47, "density_g_per_cm3": 7.5, "volume_Å3_per_atom": 17.41, "magnetic_order_without_the_4f_moments_of_Tb": "antiferromagnetic", "kind_of_order_is_decided_in_this_method": true, "net_moment_without_the_4f_moments_of_Tb_μB_per_formula_unit": 0.0, "dimensions_of_bonding": 3, "is_polar": true, "nearest_neighbours_Å": {"Tb–O": 2.26, "Gd–O": 2.28, "Zn–As": 2.54}, "neighbours": {"Gd": "4 O at 2.28 Å and 4 As at 3.29 Å [1 more As at 3.98 Å]", "Tb": "4 O at 2.26 Å and 4 As at 3.30 Å [1 more As at 3.96 Å]", "Zn": "4 As at 2.54 Å and 4 Zn at 2.80 Å [ZnAs₄ tetrahedron, angles 102 to 113°]", "As1": "4 Zn at 2.54 Å and 4 Tb at 3.30 Å", "As2": "4 Zn at 2.54 Å and 4 Gd at 3.29 Å", "O": "2 Tb at 2.26 Å and 2 Gd at 2.28 Å"}, "shortest_distances_of_other_pairs_Å": {"Gd–Tb": 3.57, "Gd–Zn": 3.88, "Tb–Zn": 3.89, "Gd–Gd": 3.96, "Tb–Tb": 3.96}, "lowest_mixture_of_other_formulas": [{"formula": "GdZnAsO", "space_group": "P4/nmm", "share_of_atoms": 0.5, "formation_energy_eV_per_atom": -2.002, "structure_is_from": "the Materials Project"}, {"formula": "TbZnAsO", "space_group": "P4/nmm", "share_of_atoms": 0.5, "formation_energy_eV_per_atom": -2.057, "structure_is_by_analogy": true}], "energy_above_that_mixture_meV_per_atom": 0}, "notes_on_the_results": {"notes": ["Through its 4 As and 4 O, Gd shares faces with 4 Gd, edges with 4 Tb and 4 Zn, and corners with 4 Gd and 8 Zn. Through its 4 As and 4 O, Tb shares faces with 4 Tb, edges with 4 Gd and 4 Zn, and corners with 4 Tb and 8 Zn. Through its 4 As, Zn shares edges with 2 Gd, 2 Tb and 4 Zn, and corners with 4 Gd, 4 Tb and 4 Zn (Zn–As–Zn 102°).", "The formation energy is relative to ferromagnetic hcp Gd, hcp Tb (taken without spin, though weak 5d moments would lower that metal by about 20 meV per atom in r²SCAN with 4f frozen), hcp Zn, black As (not its usual form) and O₂ molecules."]}, "run_times": {"relaxation_and_ground_state": ["The learned potential PET-OMat, first guess at the structure, which DFT may not use (8 atoms): 8 s on 4 vCPUs (AMD EPYC).", "Our DFT code, r²SCAN single point, 11 runs (spin-polarised): from 15 s (8 atoms, 75 k-points, light settings) to 62 s (16 atoms, 150 k-points) on 4 vCPUs (Intel Xeon), summing to 5.3 min.", "Our DFT code, r²SCAN relaxation (8 atoms, 64 k-points, spin-polarised, 5 steps): 29 s on 4 vCPUs (Intel Xeon).", "Our DFT code, r²SCAN single point with band energies, 2 runs (16 atoms, 150 k-points, spin-polarised): 17 s (bands at 3 k-points) and 52 s (bands at 43 k-points) on 16 vCPUs (Intel Xeon).", "Together these used 42 vCPU-minutes."]}}